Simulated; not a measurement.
{"material": "amorphous Al₇₄Zr₂₆ oxynitride with 41% N", "family": "amorphous high-κ oxides", "design": {"base": "Al", "second": "Zr", "second_percent": 26, "third": null, "third_percent": 0, "fourth": null, "fourth_percent": 0, "nitrogen": 41}, "nominal_atomic_percent": {"Al": 31.45, "N": 23.57, "O": 33.92, "Zr": 11.05}, "method": "One cell of this glass, which learned potentials quenched from the melt and DFT then relaxed. One cell's values scatter about the glass's. Springs kept the hot anions from pairing. So fast a quench leaves more disorder than a real glass has, and the composition may really crystallise or unmix. VASP then calculated the cells in r²SCAN+rVV10 at one k-point, without spin. A cell counts as relaxed if no force is over 0.15 eV/Å. A learned potential proposes how the ions follow a strain or a field, and directions in which it slides are pinned. That can leave one cell's modulus a fifth too high. The moduli are Voigt's averages, an upper bound. Neighbours are counted within 1.32 times the cation's usual distance to its three nearest anions, and their means are over the cations. The mean bond length averages each kind of bond's median. The formation energy is from the elements' crystals and molecules, whose runs had their own cutoff and k-meshes, with no correction. The electrons' responses are plain r²SCAN's. The spectrum is of independent electrons on a finer mesh, with the empty bands raised by HSE06's shift. Tauc's line is fitted where α is 30,000 to 200,000 per cm, and no gap is given where it ends well below the cells' lowest transitions. The index is at 633 nm, from ε∞ in a finite field, with that spectrum's dispersion.", "check_against_measurements": {"summary": "Against measurements on dense films and bulk glasses of oxides and oxynitrides, this method's mean error, and its root-mean-square error in a change, were: density 1% low and 5% (45 cases); Young's modulus 18% low and 21% (29 cases); index 1% high and 3% (34 cases); dielectric constant κ 3% low and 37% (76 cases); Tauc gap 13% low and 23% (31 cases, and 1 with no value). Over amorphous materials of all sorts, they were 1% high and 2% for 50 bond lengths, and 1% high and 13% for 53 coordination numbers. No formation energy or thermal conductivity was compared.", "properties": {"density": {"bar": "met", "least_change_taken_as_resolved": "12%"}, "Young's modulus": {"bar": "missed, with an error in a change of 21% (23% among films), against a bar of 11% and 64% for predicting no change", "least_change_taken_as_resolved": "26%"}, "refractive index": {"bar": "missed, with an error in a change of 4.1% among films, against a bar of 3.5% and 19% for predicting no change", "least_change_taken_as_resolved": "7%"}, "dielectric constant κ": {"bar": "missed, with an error in a change of 37% (45% among films), against a bar of 15% and 90% for predicting no change", "least_change_taken_as_resolved": "57%"}, "Tauc gap": {"bar": "missed, with an error in a change of 23%, against a bar of 9% and 39% for predicting no change", "least_change_taken_as_resolved": "26%"}, "mean bond length": {"bar": "missed, with an error in a change of 2.7% among films, against a bar of 2% and 22% for predicting no change", "least_change_taken_as_resolved": "4%"}, "mean coordination number": {"bar": "missed, with an error in a change of 13% (15% among films), against a bar of 10% and 69% for predicting no change", "least_change_taken_as_resolved": "17%"}}}, "atoms_in_the_cell": {"Al": 31, "N": 23, "O": 34, "Zr": 11}, "density_g_per_cm3": 3.913, "youngs_modulus_gpa": 172.179, "mean_coordination": 4.619, "mean_bond_length_angstrom": 1.943, "formation_energy_ev_per_atom": -2.495, "static_dielectric_constant": 13.421, "refractive_index": 2.068, "tauc_gap_ev": 3.88, "bulk_modulus_gpa": 119.316, "shear_modulus_gpa": 68.353, "electronic_dielectric_constant": 4.112, "hse06_gap_between_levels_at_gamma_ev": 3.707, "failures": [], "structure_from_the_learned_potential": {"cubic_cell_side_angstrom": 10.47, "positions_angstrom": {"Al": [[9.705, 2.139, 2.179], [7.489, 10.439, 1.826], [0.371, 1.156, 9.841], [5.334, 4.599, 6.421], [1.597, 3.341, 0.921], [1.147, 8.05, 4.821], [7.277, 9.396, 4.861], [9.388, 8.009, 2.625], [3.704, 9.607, 8.723], [3.571, 7.655, 3.244], [9.678, 9.201, 9.926], [3.225, 5.638, 0.773], [4.728, 2.116, 8.276], [8.595, 3.999, 7.302], [5.174, 7.389, 9.754], [6.476, 7.327, 2.551], [6.99, 8.818, 7.693], [7.313, 6.137, 8.042], [7.259, 6.479, 5.082], [7.009, 1.253, 6.741], [10.231, 5.9, 5.988], [8.771, 5.181, 3.071], [9.463, 10.36, 7.407], [7.47, 7.9, 0.102], [1.096, 7.93, 7.64], [1.064, 5.829, 2.842], [2.756, 5.875, 5.316], [1.274, 0.007, 3.819], [4.94, 4.903, 3.333], [4.676, 9.515, 1.089], [6.371, 5.077, 0.695]], "N": [[3.259, 9.291, 10.443], [0.638, 8.85, 3.115], [5.81, 8.057, 0.957], [5.281, 8.699, 8.419], [9.899, 6.264, 2.164], [5.674, 0.533, 1.459], [2.484, 6.814, 1.972], [7.715, 7.913, 3.81], [8.549, 8.922, 1.181], [6.489, 1.647, 8.43], [6.796, 6.293, 9.794], [0.485, 1.587, 3.41], [2.993, 7.711, 4.948], [1.324, 6.036, 7.916], [4.989, 2.612, 3.237], [4.021, 5.884, 6.763], [7.837, 10.052, 6.578], [4.686, 4.767, 1.475], [1.056, 5.973, 4.668], [8.773, 3.312, 3.323], [1.814, 4.729, 10.267], [6.733, 7.265, 6.661], [6.213, 4.768, 4.767]], "O": [[5.473, 9.31, 5.082], [7.314, 0.239, 3.609], [9.054, 5.849, 7.806], [8.137, 8.571, 9.05], [8.783, 5.675, 4.875], [2.992, 0.766, 4.088], [0.498, 10.164, 0.32], [0.323, 7.614, 10.132], [10.258, 1.134, 6.486], [2.834, 2.239, 1.53], [6.84, 4.542, 7.43], [3.777, 0.668, 7.796], [9.237, 0.626, 9.116], [7.209, 5.695, 2.174], [4.075, 3.044, 9.637], [8.09, 2.597, 6.083], [1.402, 4.091, 2.516], [10.146, 4.131, 6.406], [0.039, 7.71, 6.207], [0.109, 9.282, 8.236], [3.88, 6.222, 9.662], [3.889, 9.278, 2.667], [1.78, 2.618, 5.586], [6.737, 3.373, 0.482], [1.361, 9.879, 5.502], [8.445, 1.307, 1.238], [5.08, 6.757, 3.457], [0.129, 2.452, 0.593], [9.056, 3.535, 8.96], [4.243, 3.376, 7.131], [3.446, 4.616, 4.255], [5.843, 1.49, 5.447], [1.431, 1.593, 8.573], [2.719, 8.657, 7.578]], "Zr": [[4.975, 0.442, 3.729], [1.931, 0.972, 6.747], [3.068, 4.807, 8.397], [10.108, 2.587, 5.108], [7.89, 2.167, 9.794], [0.11, 5.672, 9.446], [2.645, 2.771, 3.634], [1.649, 8.586, 1.026], [6.871, 2.886, 4.242], [4.833, 2.53, 1.078], [4.48, 7.935, 6.419]]}}, "structure_relaxed_by_dft": {"cubic_cell_side_angstrom": 10.472, "positions_angstrom": {"Al": [[9.696, 2.135, 2.181], [7.488, 10.442, 1.826], [0.369, 1.161, 9.837], [5.331, 4.598, 6.418], [1.597, 3.328, 0.922], [1.15, 8.049, 4.822], [7.278, 9.405, 4.857], [9.39, 8.012, 2.62], [3.701, 9.609, 8.727], [3.576, 7.659, 3.257], [9.68, 9.198, 9.926], [3.224, 5.629, 0.78], [4.722, 2.114, 8.277], [8.597, 4.006, 7.298], [5.172, 7.402, 9.766], [6.472, 7.329, 2.556], [6.987, 8.825, 7.7], [7.316, 6.14, 8.043], [7.255, 6.484, 5.083], [7.007, 1.251, 6.75], [10.229, 5.903, 5.99], [8.769, 5.183, 3.081], [9.465, 10.363, 7.413], [7.478, 7.898, 0.106], [1.096, 7.931, 7.643], [1.064, 5.833, 2.838], [2.75, 5.871, 5.327], [1.274, 0.009, 3.816], [4.944, 4.895, 3.339], [4.677, 9.518, 1.099], [6.366, 5.085, 0.696]], "N": [[3.266, 9.282, 10.452], [0.647, 8.849, 3.107], [5.818, 8.066, 0.963], [5.278, 8.702, 8.423], [9.899, 6.266, 2.165], [5.677, 0.533, 1.469], [2.486, 6.813, 1.978], [7.712, 7.922, 3.808], [8.56, 8.937, 1.169], [6.486, 1.64, 8.447], [6.797, 6.299, 9.797], [0.48, 1.584, 3.407], [2.995, 7.707, 4.962], [1.337, 6.036, 7.914], [4.986, 2.623, 3.248], [4.024, 5.886, 6.764], [7.837, 10.053, 6.577], [4.686, 4.757, 1.48], [1.055, 5.97, 4.664], [8.772, 3.315, 3.328], [1.82, 4.717, 10.266], [6.723, 7.269, 6.665], [6.222, 4.776, 4.769]], "O": [[5.479, 9.316, 5.079], [7.327, 0.246, 3.609], [9.052, 5.852, 7.78], [8.133, 8.577, 9.055], [8.785, 5.693, 4.875], [2.992, 0.773, 4.086], [0.506, 10.165, 0.306], [0.307, 7.597, 10.13], [10.262, 1.124, 6.48], [2.841, 2.232, 1.526], [6.838, 4.547, 7.423], [3.772, 0.67, 7.804], [9.237, 0.635, 9.114], [7.205, 5.693, 2.18], [4.081, 3.047, 9.64], [8.088, 2.594, 6.096], [1.417, 4.099, 2.505], [10.149, 4.132, 6.404], [0.043, 7.711, 6.208], [0.109, 9.284, 8.24], [3.892, 6.218, 9.677], [3.9, 9.283, 2.679], [1.775, 2.622, 5.573], [6.741, 3.385, 0.476], [1.371, 9.877, 5.495], [8.437, 1.31, 1.235], [5.079, 6.752, 3.452], [0.124, 2.443, 0.597], [9.059, 3.553, 8.965], [4.246, 3.373, 7.13], [3.453, 4.616, 4.271], [5.846, 1.486, 5.453], [1.424, 1.608, 8.565], [2.718, 8.659, 7.584]], "Zr": [[4.967, 0.444, 3.734], [1.932, 0.971, 6.739], [3.078, 4.806, 8.406], [10.113, 2.588, 5.107], [7.893, 2.178, 9.803], [0.119, 5.641, 9.43], [2.65, 2.788, 3.634], [1.645, 8.578, 1.023], [6.869, 2.889, 4.252], [4.834, 2.528, 1.067], [4.484, 7.931, 6.428]]}}, "run_times": ["melt and quench on the learned potential PET-MAD-S 1.6 (with VASP's single points, to correct its pressure), 6 runs (99 to 101 atoms): 7,400 to 7,930 s each on 4 vCPUs (AMD EPYC).", "r²SCAN+rVV10 relaxation in VASP, 6 runs (99 to 101 atoms): 321 to 449 s each on 16 vCPUs (AMD EPYC).", "r²SCAN response to a field in VASP, 4 runs (99 to 101 atoms): 781 to 2,261 s each on 16 vCPUs (AMD EPYC, Intel Xeon).", "r²SCAN+rVV10 force constants in VASP, 4 runs (99 to 101 atoms): 498 to 1,844 s each on 16 vCPUs (AMD EPYC).", "r²SCAN+rVV10 elastic constants in VASP, 6 runs (99 to 101 atoms): 579 to 1,043 s each on 16 vCPUs (AMD EPYC, Intel Xeon).", "HSE06 levels in VASP, 4 runs (99 to 101 atoms): 144 to 216 s each on 16 vCPUs (AMD EPYC, Intel Xeon).", "r²SCAN optical spectrum in VASP, 4 runs (99 to 101 atoms): 407 to 771 s each on 16 vCPUs (AMD EPYC)."]}